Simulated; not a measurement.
{"formula": "Ga5As3Se3", "space_group": "Pmm2", "property": "phonon spectrum", "method": {"name": "harmonic phonons by finite displacements in r²SCAN+rVV10", "program": "The DFT code for the forces and phonopy 4.13 for the dynamical matrices, with our own scripts for the force constants, their interpolation and the sums", "known_error": "In our tests of r²SCAN on insulators without moments, the highest optical frequency at Γ, without any longitudinal shift, was typically 1.3% from the measured one (91 crystals) and the entropy at 298 K 1.2% (62), with nine in ten within about 6 and 4%, but one soft polar mode was 30% too low. Those tests had phonopy's usual interpolation, and not this one, which hasn't been tested against measurement. It's least sure for the softest sound waves, which it can make too stiff or too soft, and so for the displacements, above all in layers, chains or molecules."}, "notes": ["The force constants are from frozen waves at 8 distinct wavevectors, on a superlattice that is at least 7 Å across.", "The LO–TO splitting is from Born charges and ε∞ found by perturbation theory with r²SCAN.", "The optical frequencies at Γ are without the shift of the longitudinal modes.", "On a superlattice under 10 Å across the displacements may be off by 5% or more, since it has few of the long waves on which they rest.", "The sums over the modes are given whether or not the crystal survives to each temperature, and leave out anharmonicity and thermal expansion.", "An instability between the calculated wavevectors could be missed, as could a weak one to a uniform strain.", "The Debye temperature is that of a Debye spectrum with the same mean frequency, and can lie far from the usual one, which rests on the sound waves.", "Wavevectors q are in the reciprocal axes of the conventional cell."], "caution": "The crystal's structure or ground state is in some doubt; see the notes after the results.", "structure": {"cell": {"a": 3.932, "b": 11.768, "c": 5.62}, "sites": [["Ga", "1a", 0, 0, 0], ["Ga", "2g", 0, 0.3419, 0.0079], ["Ga", "2h", 0.5, 0.1695, 0.5033], ["As", "1c", 0.5, 0, 0.2541], ["As", "2g", 0, 0.1718, 0.7573], ["Se", "1b", 0, 0.5, 0.7553], ["Se", "2h", 0.5, 0.3454, 0.2768]], "relaxed_in": "r²SCAN+rVV10", "starting_structure": "a calculated one, made by putting other elements into a structure from the Materials Project or the Crystallography Open Database and relaxing it with the learned potential PET-OMat"}, "values": {"has_imaginary_modes": false, "highest_frequency_cm-1": 299, "optical_frequencies_at_gamma_cm-1": [47, 48, 61, 68, 80, 81, 81, 85, 101, 114, 123, 134, 167, 195, 196, 199, 216, 226, 230, 246, 254, 260, 264, 265, 266, 271, 274, 275, 285, 288], "highest_longitudinal_frequency_at_gamma_cm-1": 299, "frequencies_at_zone_boundary_cm-1": {"q = (0, 1/2, 0)": [19, 29, 34, 48, 53, 53, 71, 74, 78, 80, 93, 98, 109, 116, 136, 171, 195, 196, 196, 212, 231, 234, 250, 252, 260, 262, 265, 269, 271, 275, 278, 292, 297], "q = (0, 1/2, 1/2)": [44, 54, 57, 58, 59, 66, 68, 69, 69, 74, 84, 91, 104, 140, 147, 160, 194, 196, 200, 203, 243, 246, 252, 257, 261, 264, 265, 266, 268, 274, 277, 280, 289], "q = (0, 0, 1/2)": [44, 54, 56, 58, 59, 60, 65, 68, 70, 72, 81, 87, 102, 144, 157, 170, 193, 194, 194, 196, 244, 251, 254, 254, 258, 264, 265, 266, 268, 273, 279, 279, 292], "q = (1/2, 0, 1/2)": [56, 60, 60, 64, 82, 89, 91, 91, 107, 110, 111, 113, 115, 180, 186, 194, 197, 201, 210, 210, 212, 234, 237, 245, 254, 254, 257, 263, 266, 266, 268, 273, 278], "q = (1/2, 0, 0)": [66, 72, 76, 77, 83, 83, 87, 89, 98, 100, 105, 106, 107, 165, 170, 176, 205, 205, 209, 211, 236, 246, 246, 250, 252, 254, 257, 260, 262, 267, 270, 273, 276], "q = (1/2, 1/2, 1/2)": [67, 68, 69, 72, 77, 82, 90, 95, 98, 100, 110, 116, 117, 181, 185, 190, 195, 199, 208, 211, 216, 233, 234, 248, 252, 252, 257, 262, 266, 267, 273, 273, 276], "q = (1/2, 1/2, 0)": [74, 76, 79, 81, 82, 83, 86, 96, 98, 99, 100, 104, 106, 158, 167, 174, 204, 208, 211, 212, 241, 244, 247, 251, 251, 253, 258, 260, 260, 262, 273, 273, 276]}, "dispersion_cm-1": {"(ζ, 0, 0)": {"ζ = 0": [0, 0, 0, 47, 49, 61, 68, 80, 81, 81, 85, 101, 114, 123, 134, 167, 196, 199, 210, 216, 226, 230, 246, 254, 260, 264, 265, 266, 274, 275, 285, 288, 288], "ζ = 1/4*": [41, 55, 58, 70, 75, 75, 78, 81, 88, 100, 109, 109, 119, 123, 152, 176, 199, 203, 206, 214, 226, 229, 247, 252, 257, 263, 265, 265, 268, 268, 278, 278, 282], "ζ = 1/2": [66, 72, 76, 77, 83, 83, 87, 89, 98, 100, 105, 106, 107, 165, 170, 176, 205, 205, 209, 211, 236, 246, 246, 250, 252, 254, 257, 260, 262, 267, 270, 273, 276]}, "(0, ζ, 0)": {"ζ = 0": [0, 0, 0, 47, 48, 61, 67, 80, 81, 82, 85, 101, 114, 123, 134, 167, 195, 196, 199, 216, 228, 230, 248, 254, 260, 264, 265, 269, 271, 274, 285, 287, 299], "ζ = 1/4*": [12, 18, 32, 40, 51, 56, 69, 79, 80, 81, 91, 97, 112, 120, 135, 169, 195, 196, 197, 214, 229, 232, 249, 253, 260, 263, 265, 269, 271, 274, 281, 290, 298], "ζ = 1/2": [19, 29, 34, 48, 53, 53, 71, 74, 78, 80, 93, 98, 109, 116, 136, 171, 195, 196, 196, 212, 231, 234, 250, 252, 260, 262, 265, 269, 271, 275, 278, 292, 297]}, "(0, 0, ζ)": {"ζ = 0": [0, 0, 0, 47, 48, 61, 67, 80, 81, 81, 86, 101, 114, 124, 134, 167, 195, 196, 199, 217, 226, 230, 246, 256, 260, 265, 266, 271, 274, 275, 278, 288, 293], "ζ = 1/4*": [33, 37, 47, 49, 57, 57, 64, 65, 76, 79, 80, 98, 107, 129, 155, 179, 191, 194, 195, 196, 235, 246, 249, 256, 261, 265, 266, 269, 270, 270, 279, 282, 293], "ζ = 1/2": [44, 54, 56, 58, 59, 60, 65, 68, 70, 72, 81, 87, 102, 144, 157, 170, 193, 194, 194, 196, 244, 251, 254, 254, 258, 264, 265, 266, 268, 273, 279, 279, 292]}}, "density_of_states": {"bin_width_cm-1": 20, "percent_of_modes": [0, 1, 6, 13, 11, 8, 2, 2, 4, 7, 6, 5, 11, 21, 3]}, "mean_frequency_cm-1": 173, "mean_frequency_by_element_cm-1": {"Ga": 178, "As": 191, "Se": 147}, "debye_temperature_of_the_mean_frequency_K": 332, "widest_gap_cm-1": 0, "zero_point_energy_meV_per_atom": 32.2, "vibrational_free_energy_meV_per_atom": {"50 K": 31, "100 K": 27, "200 K": 8, "298 K": -23, "600 K": -158, "1000 K": -397}, "vibrational_entropy_J_per_K_mol_atoms": {"50 K": 4.3, "100 K": 12.1, "200 K": 25.1, "298 K": 34.0, "600 K": 50.8, "1000 K": 63.4}, "isochoric_heat_capacity_J_per_K_mol_atoms": {"50 K": 7.6, "100 K": 15.2, "200 K": 21.5, "298 K": 23.3, "600 K": 24.5, "1000 K": 24.8}, "isochoric_specific_heat_at_298_K_J_per_g_K": 0.316, "mean_on_site_force_constant_N_per_m": {"Ga": 158, "As": 192, "Se": 126}, "rms_displacement_along_one_axis_at_298_K_Å": {"Ga": 0.1, "As": 0.091, "Se": 0.106}, "rms_displacement_along_one_axis_at_0_K_Å": {"Ga": 0.044, "As": 0.04, "Se": 0.045}, "rms_displacement_by_axis_at_298_K_Å": {"Ga": {"a": 0.1, "b": 0.096, "c": 0.102}, "As": {"a": 0.09, "b": 0.09, "c": 0.092}, "Se": {"a": 0.117, "b": 0.097, "c": 0.101}}}, "ground_state": {"method": "r²SCAN+rVV10", "program": "dft", "energy_above_hull_meV_per_atom": 7, "magnetic_order": "none"}, "notes_on_the_results": {"notes": ["For the interpolation, each force constant, apart from the dipoles' part, which is summed by Ewald's method, is shared among its pair's periodic images, with weights that fall as the seventh power of their distance, and the shares are then adjusted to meet Born and Huang's conditions of rotational invariance and zero stress. That leaves the modes at the superlattice's own wavevectors as they were calculated.", "The zone's boundary is listed only where a wave doubles the cell. The softest mode there has 47% of its kinetic energy on Ga, 35% on As and 17% on Se, and moves the atoms mostly along a.", "The spectrum has no gap wider than 6 cm⁻¹.", "The dispersion's lines are in the reciprocal axes of the conventional cell, and run from Γ up to the wave that doubles the primitive cell. A point with * is interpolated, which is least sure for the lowest branches, and can make a real mode imaginary, or an imaginary one real. At ζ = 0 the longitudinal modes have their shift for that direction. On a superlattice under 10 Å across, a low mode with * can be off by half or more, as one was in our test of HfVGe.", "The remaining notes are on the crystal's structure and ground state.", "At its size, the gap in r²SCAN+rVV10 is typically 20 to 40% too narrow, by our tests, and can be under half the real one."]}, "run_times": {"this_property": ["r²SCAN+rVV10 single point (11 atoms, 192 k-points): 43 s on 4 vCPUs (AMD EPYC).", "r²SCAN+rVV10 single point, 91 runs: from 12 s (11 atoms, 192 k-points) to 75 s (22 atoms, 96 k-points) on 16 vCPUs, summing to 59 min.", "r²SCAN DFPT permittivity and Born charges with their ground state (11 atoms, 100 k-points, further k-points of its own for the field's response): 2.4 min on 4 vCPUs (AMD EPYC 9R45).", "phonopy, phonon spectrum and thermal properties from given force constants (11 atoms): 2 s on 4 vCPUs (AMD EPYC).", "phonopy, phonon spectrum and thermal properties from given force constants (11 atoms): 7 s on 1 vCPU (Intel Xeon).", "phonopy, phonon density of states from given force constants (11 atoms): 1 s on 1 vCPU (Intel Xeon).", "phonopy, phonon dispersion from given force constants (11 atoms): 1 s on 1 vCPU (Intel Xeon).", "Together these used 16 vCPU-hours."]}}